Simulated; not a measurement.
{"formula": "SrMg14NiO16", "space_group": "P4/mmm", "property": "relaxed structure and formation energy", "method": {"name": "r²SCAN+U (U = 2.4 eV on Ni)", "program": "dft", "known_error": "On oxides and halides with a U in our tests, it missed measured formation enthalpies by 0.03 eV per atom and volumes by 1% on average. Its competing phases and elements may have used any of our builds. Put on one zero, their energies agreed within 0.13 meV per atom in nine of ten, but about one magnetic run in fifty ended in another state."}, "notes": ["A learned potential took the relaxation's first steps, and DFT finished it. No distortion of lower symmetry was looked for, except any that an order of spins or orbitals brings, so the crystal may be unstable against one.", "The hull is built from a list of measured and predicted phases of these elements, in the same method. Most of those were relaxed by a learned potential and then loosely by DFT, which in a few left the potential's cell as it was.", "The energies of the metals with a U, and of O₂, F₂ and Cl₂, each have a shift that is fitted to measured formation enthalpies.", "A label such as Mg1 counts that element's sites, in the structure's order.", "The formation energy is relative to fcc Sr (ferromagnetic in r²SCAN, unlike the real metal; the moments lower that metal by about 8 meV per Sr atom), hcp Mg, Ni's fitted energy and O₂'s fitted energy.", "Our list of phases has no other structure of this formula, so none was compared.", "The relaxed crystal is itself among the listed phases, one from the Materials Project.", "In our tests on oxides of divalent Mn or Ni, the gap in r²SCAN with a U was mostly too narrow, by up to 1.8 eV.", "r²SCAN+U can choose the wrong magnetic order, or give one to a crystal that really has none."], "values": {"formation_energy_eV_per_atom": -2.838, "energy_above_hull_meV_per_atom": 99, "band_gap_eV": 3.32, "density_g_per_cm3": 3.89, "volume_Å3_per_atom": 9.9, "magnetic_order": "antiferromagnetic", "kind_of_order_is_decided_in_this_method": true, "net_moment_μB_per_formula_unit": 0.0, "dimensions_of_bonding": 3, "is_polar": false, "nearest_neighbours_Å": {"Mg–O": 1.95, "Ni–O": 2.1, "Sr–O": 2.17}, "neighbours": {"Sr": "6 O (2 at 2.17 and 4 at 2.33 Å) [SrO₆ octahedron]", "Mg1": "6 O (2 at 1.95 and 4 at 2.17 Å) [MgO₆ octahedron, uneven bonds]", "Mg2, Mg3 and Mg4": "6 O at 2.05 to 2.22 Å [MgO₆ octahedron, angles 86 to 97°]", "Ni": "6 O (4 at 2.10 and 2 at 2.17 Å) [NiO₆ octahedron]", "O1": "2 Sr at 2.17 Å and 4 Mg at 2.22 Å", "O2": "4 Mg at 2.12 Å and 2 Ni at 2.17 Å", "O3 and O4": "6 Mg at 2.05 to 2.17 Å", "O5": "5 Mg (1 at 1.95, 2 at 2.17 and 2 at 2.20 Å) and 1 Sr at 2.33 Å", "O6": "5 Mg (2 at 2.08 and 3 at 2.17 Å) and 1 Ni at 2.10 Å"}, "shortest_distances_of_other_pairs_Å": {"Mg–Ni": 2.94, "Mg–Mg": 2.98, "Sr–Mg": 3.1}, "lowest_mixture_of_other_formulas": [{"formula": "MgO", "space_group": "Fm-3m", "share_of_atoms": 0.688, "formation_energy_eV_per_atom": -3.047, "structure_is_from": "the Materials Project"}, {"formula": "Mg3NiO4", "space_group": "Pm-3m", "share_of_atoms": 0.25, "formation_energy_eV_per_atom": -2.607, "structure_is_from": "the Materials Project"}, {"formula": "SrO", "space_group": "Fm-3m", "share_of_atoms": 0.062, "formation_energy_eV_per_atom": -3.05, "structure_is_from": "the Materials Project"}], "energy_above_that_mixture_meV_per_atom": 99}, "structure": {"cell": {"a": 8.547, "c": 4.337}, "sites": [["Sr", "1a", 0, 0, 0], ["Mg", "2f", 0, 0.5, 0], ["Mg", "4j", 0.2564, 0.2564, 0], ["Mg", "4m", 0.2598, 0, 0.5], ["Mg", "4o", 0.2526, 0.5, 0.5], ["Ni", "1c", 0.5, 0.5, 0], ["O", "1b", 0, 0, 0.5], ["O", "1d", 0.5, 0.5, 0.5], ["O", "2e", 0, 0.5, 0.5], ["O", "4k", 0.2507, 0.2507, 0.5], ["O", "4l", 0.2721, 0, 0], ["O", "4n", 0.2538, 0.5, 0]], "relaxed_in": "r²SCAN+U (U = 2.4 eV on Ni)", "before_relaxation": {"source": "a calculated one from the Materials Project", "space_group": "P4/mmm", "cell": {"a": 8.637, "c": 4.388}, "sites": [["Sr", "1a", 0, 0, 0], ["Mg", "2f", 0, 0.5, 0], ["Mg", "4j", 0.2565, 0.2565, 0], ["Mg", "4m", 0.2597, 0, 0.5], ["Mg", "4o", 0.2525, 0.5, 0.5], ["Ni", "1c", 0.5, 0.5, 0], ["O", "1b", 0, 0, 0.5], ["O", "1d", 0.5, 0.5, 0.5], ["O", "2e", 0, 0.5, 0.5], ["O", "4k", 0.2507, 0.2507, 0.5], ["O", "4l", 0.2719, 0, 0], ["O", "4n", 0.2539, 0.5, 0]]}}, "notes_on_the_results": {"notes": ["Through its 6 O, Sr shares edges with 12 Mg, and corners with 2 Sr (Sr–O–Sr 180°) and 4 Mg. Through its 6 O, each Mg shares edges with 0 to 2 Sr, 10 to 12 Mg and 0 to 2 Ni, and corners with 0 to 2 Sr, 2 to 6 Mg (Mg–O–Mg 173 to 180°) and 0 to 2 Ni. Through its 6 O, Ni shares edges with 12 Mg, and corners with 4 Mg and 2 Ni (Ni–O–Ni 180°).", "Occupations of the d shells' natural orbitals, out of 1 for each spin, with U = 2.4 eV on Ni: Ni, majority 1.00 × 4, 0.99 and minority 1.00 × 3, 0.16, 0.15.", "Whether the band gap is direct is left open, since the calculated cell, of 64 atoms, is nearly 32 copies of a smaller one, whose bands it folds together."]}, "run_times": {"relaxation_and_ground_state": ["The learned potential PET-OMat, first guess at the structure, which DFT may not use (32 atoms): 12 s on 4 vCPUs (AMD EPYC).", "r²SCAN+U single point, 4 runs (32 atoms): from 12 s (32 k-points, spin-polarised, light settings) to 35 s (32 k-points, spin-polarised) on 4 vCPUs, summing to 75 s.", "r²SCAN+U single point, 7 runs (spin-polarised): from 12 s (64 atoms, 16 k-points, light settings) to 39 s (64 atoms, 3×3×3 k-mesh, light settings) on 16 vCPUs (Intel Xeon), summing to 2.5 min.", "r²SCAN+U relaxation (32 atoms, 32 k-points, spin-polarised, 4 steps): 10 s on 16 vCPUs (Intel Xeon).", "r²SCAN+U single point with band energies, 2 runs (64 atoms, 81 k-points, spin-polarised): 35 s (bands at 14 k-points) and 58 s (bands at 25 k-points) on 16 vCPUs (Intel Xeon).", "Together these used 73 vCPU-minutes."]}}